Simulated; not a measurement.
{"formula": "Ir4SnBi12", "space_group": "Im-3", "property": "electric field gradients and quadrupole couplings", "method": {"name": "r²SCAN+rVV10", "program": "dft", "known_error": "In our tests on 74 crystals, 83 quadrupole couplings of various elements lay typically 10% from the measured ones, and within 25% four times in five, though small ones can be far off."}, "notes": ["The gradients are for atoms at rest. Vzz is the tensor's principal value of largest size. A coupling is the size of eQVzz/h, for the isotope's tabulated quadrupole moment Q (Stone, IAEA, INDC(NDS)-0833, 2021, and for Bi arXiv:2503.19488). The gradients are calculated with harder PAW data than usual, which can change the gradients at elements other than Bi by about a tenth.", "Spin–orbit coupling is left out, which can move the gradients at and beside Ir, Sn and Bi. In our tests it moved some heavy elements' by next to nothing, and Bi's in Bi₂Se₃ by over half."], "caution": "Some of these results are doubtful; see the notes after them.", "structure": {"cell": {"a": 9.731}, "sites": [["Ir", "8c", 0.25, 0.25, 0.25], ["Sn", "2a", 0, 0, 0], ["Bi", "24g", 0, 0.1562, 0.3329]], "relaxed_in": "r²SCAN+rVV10", "starting_structure": "a calculated one from the Alexandria database"}, "values": {"sites": {"Ir": {"Vzz_1e21_V_per_m2": null}, "Sn": {"Vzz_1e21_V_per_m2": 0.0}, "Bi": {"Vzz_1e21_V_per_m2": -38.7, "asymmetry": 0.82, "Vzz_axis": "along ⟨100⟩", "isotope": "209Bi", "quadrupole_coupling_size_MHz": 395, "highest_NQR_line_MHz": 62.1}}}, "ground_state": {"method": "r²SCAN+rVV10", "program": "dft", "energy_above_hull_meV_per_atom": 57, "magnetic_order": "none"}, "notes_on_the_results": {"notes": ["In 10²¹ V/m², Vzz comes out as +0.77 (asymmetry 0.00) at Ir. That isn't given as a value, since it changes much with the k-points.", "By Löwdin's projections, Bi's p orbital along the axis of Vzz holds 1.14 electrons, and the two across it 1.01 each on average. These counts move charge from anions to cations, so they compare only between sites with like neighbours, and to about 0.03 electron. In our tests an imbalance of under 0.2 electron followed the gradient poorly.", "Where the asymmetry is near 1, Vzz's sign and axis say little."]}, "run_times": {"this_property": ["r²SCAN+rVV10 single point with electric field gradients, 2 runs (17 atoms, 800 eV cutoff): 52 s (6×6×6 k-mesh) and 85 s (8×8×8 k-mesh) on 16 vCPUs (Intel Xeon).", "r²SCAN+rVV10 single point (17 atoms, 6×6×6 k-mesh): 22 s on 16 vCPUs (Intel Xeon).", "Together these used 42 vCPU-minutes."]}}